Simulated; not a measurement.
{"formula": "Sc2ZrN3", "space_group": "Immm", "property": "surface energy and work function", "of": {"face": "(1 0 3)", "termination": "Sc2ZrN3, with Sc2ZrN3 at 2.26 Å beneath it as cut"}, "method": {"name": "r²SCAN on a slab", "program": "dft", "known_error": "In our r²SCAN tests, work functions were 0.2 eV too low on average and up to 0.7 (37 faces of 16 crystals), and five elements' mean surface energies within 21% of measurement; compounds' are untested."}, "notes": ["The surface stress is rough: in our test on one face of a metal, it went from 0.8 to 1.9 N/m with the mesh and the thickness.", "The cut breaks 19.5 Sc–Zr (3.19 to 3.20 Å), 16.3 Sc–Sc (3.19 to 3.22 Å), 13.0 Sc–N (2.26 to 2.27 Å), 6.5 Zr–N (2.26 Å) and 3.3 Zr–Zr (3.20 Å) bonds per nm², for the two new faces together.", "The slab is bare and stoichiometric. A learned potential (PET-OMat) chose its cut and starting positions, from which r²SCAN relaxed it. A reconstruction may have been missed, and no other thickness was tried."], "values": {"surface_energy_J_per_m2": 1.47, "work_function_eV": 2.1, "tensile_surface_stress_averaged_over_directions_N_per_m": 2.9, "outer_atoms_move_out_from_slab_middle_A": {"Sc": -0.09, "N": -0.02, "Zr": -0.1}}, "structure": {"cell": {"a": 3.202, "b": 4.521, "c": 9.598}, "sites": [["Sc", "4i", 0, 0, 0.3322], ["Zr", "2a", 0, 0, 0], ["N", "2d", 0.5, 0, 0.5], ["N", "4j", 0.5, 0, 0.1659]], "relaxed_in": "r²SCAN", "starting_structure": "a calculated one from the Alexandria database", "slab": {"atoms": 30, "thickness_A": 11.3, "surface_cell": {"a": 4.52, "b": 7.16, "gamma": 108.4}}}, "ground_state": {"method": "r²SCAN", "program": "dft", "energy_above_hull_meV_per_atom": 0, "magnetic_order": "none"}, "run_times": {"this_property": ["The learned potential PET-OMat, first guess at the structure, which DFT may not use (6 atoms): 8 s on 4 vCPUs (AMD EPYC).", "The learned potential PET-OMat, screening and relaxations of candidate slabs, 3 runs (at most 112 atoms): from 25 s (1 face) to 3.5 min (14 faces) on 16 vCPUs (AMD EPYC), summing to 4.4 min.", "r²SCAN relaxation in a fixed cell (30 atoms, 64 k-points, cell with vacuum, 6 steps): 29 s on 16 vCPUs (AMD EPYC).", "r²SCAN single point (30 atoms, 144 k-points, cell with vacuum): 29 s on 16 vCPUs (AMD EPYC).", "r²SCAN single point (6 atoms, 4,176 k-points): 28 s on 4 vCPUs (Intel Xeon 6975P-C).", "r²SCAN relaxation in a fixed cell, 4 runs (cell with vacuum): from 46 s (36 atoms, 48 k-points, 6 steps) to 2.9 min (48 atoms, 42 k-points, 6 steps) on 16 vCPUs, summing to 5.9 min.", "r²SCAN single point, 6 runs: from 26 s (36 atoms, 108 k-points, cell with vacuum) to 92 s (48 atoms, 90 k-points, cell with vacuum) on 16 vCPUs, summing to 5.0 min.", "r²SCAN single point (6 atoms, 2,720 k-points): 48 s on 4 vCPUs (AMD EPYC).", "Together these used 4.4 vCPU-hours.", "These runs were for 5 cuts of its faces together."]}}